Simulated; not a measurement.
{"formula": "MnSi2", "space_group": "P4/mmm", "property": "Bader charges", "method": {"name": "r²SCAN, with Bader's analysis of the density", "program": "our DFT code", "known_error": "In our tests on over 100 crystals, our DFT code's and VASP's mean charges of an element differed by 0.01 e in the median, and by about 0.3 e at most, in perchlorates, where our DFT code's match a calculation with all the electrons."}, "notes": ["A Bader charge is not an oxidation state: in a salt it's usually smaller, and in an alloy it also counts how the atoms share the space.", "Our own script averages the atoms' charges, and gives any maximum of the density on a bond between two like atoms of a non-metal or metalloid to those atoms.", "Electrons between the atoms, as in an electride, count as an atom's unless the density has a maximum there.", "The remaining notes are on the crystal's structure and ground state.", "r²SCAN can give a metal moments that are too large, or that the real one lacks, and can choose the wrong order."], "structure": {"cell": {"a": 2.738, "c": 5.118}, "sites": [["Mn", "1a", 0, 0, 0], ["Si", "2h", 0.5, 0.5, 0.2701]], "relaxed_in": "r²SCAN", "starting_structure": "a calculated one from the Alexandria database"}, "values": {"mean_charges_e": {"Mn": -0.12, "Si": 0.06}, "mean_basin_volumes_Å3": {"Mn": 10.8, "Si": 13.8}}, "ground_state": {"method": "r²SCAN", "program": "our DFT code", "energy_above_hull_meV_per_atom": 44, "magnetic_order": "antiferromagnetic"}, "run_times": {"this_property": ["Our DFT code, r²SCAN single point with Bader charges (6 atoms, 1,176 k-points, spin-polarised): 27 s on 4 vCPUs (AMD EPYC)."]}}